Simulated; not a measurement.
{"formula": "Ca2IrZn3Ge4", "space_group": "P-4m2", "property": "electric field gradients and quadrupole couplings", "method": {"name": "r²SCAN", "program": "dft", "known_error": "These runs use's own PAW data, which differ from the ground state's."}, "notes": ["The gradients are for atoms at rest. Vzz is the tensor's principal value of largest size. A coupling is the size of eQVzz/h, for the isotope's tabulated quadrupole moment Q (Stone, IAEA, INDC(NDS)-0833, 2021). A site's number counts its element's sites in the structure's order.", "Spin–orbit coupling is left out, which can move the gradients at and beside Ir. In our tests it moved some heavy elements' by next to nothing, and Bi's in Bi₂Se₃ by over half."], "caution": "Some of these results are doubtful; see the notes after them.", "structure": {"cell": {"a": 4.188, "c": 10.631}, "sites": [["Ca", "2g", 0, 0.5, 0.243], ["Ir", "1a", 0, 0, 0], ["Zn", "1b", 0.5, 0.5, 0], ["Zn", "2g", 0, 0.5, 0.6387], ["Ge", "1c", 0.5, 0.5, 0.5], ["Ge", "1d", 0, 0, 0.5], ["Ge", "2g", 0, 0.5, 0.8688]], "relaxed_in": "r²SCAN", "starting_structure": "a calculated one from the Alexandria database"}, "values": {"sites": {"Ca": {"Vzz_1e21_V_per_m2": -0.37, "asymmetry": 0.27, "isotope": "43Ca", "quadrupole_coupling_size_MHz": 0.367, "highest_NQR_line_MHz": 0.078}, "Ir": {"Vzz_1e21_V_per_m2": -10.0, "asymmetry": 0.0, "Vzz_axis": "along c", "isotope": "191Ir", "quadrupole_coupling_size_MHz": 198, "highest_NQR_line_MHz": 99.1}, "Zn1": {"Vzz_1e21_V_per_m2": 0.47, "asymmetry": 0.0, "isotope": "67Zn", "quadrupole_coupling_size_MHz": 1.39, "highest_NQR_line_MHz": 0.417}, "Zn2": {"Vzz_1e21_V_per_m2": -3.07, "asymmetry": 0.12, "isotope": "67Zn", "quadrupole_coupling_size_MHz": 9.06, "highest_NQR_line_MHz": 2.71}, "Ge1": {"Vzz_1e21_V_per_m2": -9.95, "asymmetry": 0.0, "isotope": "73Ge", "quadrupole_coupling_size_MHz": 47.1, "highest_NQR_line_MHz": 7.86}, "Ge2": {"Vzz_1e21_V_per_m2": -9.57, "asymmetry": 0.0, "isotope": "73Ge", "quadrupole_coupling_size_MHz": 45.4, "highest_NQR_line_MHz": 7.56}, "Ge3": {"Vzz_1e21_V_per_m2": -3.5, "asymmetry": 0.72, "isotope": "73Ge", "quadrupole_coupling_size_MHz": 16.6, "highest_NQR_line_MHz": 2.64}}}, "ground_state": {"method": "r²SCAN", "program": "dft", "energy_above_hull_meV_per_atom": 95, "magnetic_order": "none"}, "notes_on_the_results": {"notes": ["By Löwdin's projections in the DFT code, Ir's d orbitals hold 8.23 electrons, and dxy + dx²−y² − (dxz + dyz)/2 − dz² is +0.06, with z along the axis of Vzz. These counts move charge from anions to cations, so they compare only between sites with like neighbours, and to about 0.03 electron. A positive imbalance makes Vzz more positive, but uneven p orbitals, which aren't counted, often outweigh it.", "The gradient at Ir is less sure than the known error says.", "At Ca, Zn1, Zn2, Ge1, Ge2 and Ge3, a coarser mesh of k-points may change the gradient by up to a quarter, or by 0.04 × 10²¹ V/m² where it is small."]}, "run_times": {"this_property": ["r²SCAN single point with electric field gradients (10 atoms, 2,250 k-points): 76 s on 4 vCPUs (Intel Xeon).", "r²SCAN single point with electric field gradients on a coarser k-mesh as a check (10 atoms, 968 k-points): 46 s on 4 vCPUs (Intel Xeon).", "r²SCAN single point (10 atoms, 486 k-points): 32 s on 4 vCPUs (AMD EPYC).", "Together these used 10 vCPU-minutes."]}}